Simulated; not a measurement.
{"formula": "Ce3CuGeS7", "space_group": "P6_3", "property": "refractive index and optical absorption", "method": {"name": "r²SCAN by independent particles, moved to HSE06's gap, without excitons, local fields, phonons or spin–orbit coupling", "program": "dft", "known_error": "We have no test on magnets, and in our tests on 54 other crystals with direct gaps over 1.2 eV, it missed the refractive index measured below the gap by 3% on average."}, "notes": ["Spin–orbit coupling, which is left out, splits a partly filled f shell, and may change the gap and this spectrum markedly.", "The onsets share the error of HSE06's gap. We have no test on such magnets, and in our tests on 44 magnetic insulators of 3d metals HSE06 missed the measured gap by 0.7 eV on average.", "Coordinates of k are in the reciprocal axes of the conventional cell.", "The remaining notes are on the crystal's structure and ground state.", "r²SCAN leaves the 4f electron of trivalent Ce at the Fermi level, which can make an insulator a metal. A partly filled 4f shell has several states in r²SCAN, and a calculation can end in one that is up to 0.1 eV per atom above the lowest.", "r²SCAN can choose the wrong magnetic order, or give one to a crystal that really has none."], "caution": "Some of these results are doubtful; see the notes after them.", "values": {"refractive_index_at_long_wavelengths": 2.4, "electronic_permittivity": 5.78, "refractive_index_at_589_nm": 2.5, "refractive_index_at_589_nm_by_polarisation": {"across c": 2.52, "along c": 2.46}, "birefringence_at_long_wavelengths": 0.055, "birefringence_at_589_nm": 0.057, "abbe_number": 17, "onset_of_direct_absorption_at_1_per_μm_eV": 2.88, "onset_above_band_gap_eV": 0.24, "onset_of_direct_absorption_at_10_per_μm_eV": 4.12, "direct_absorption_at_589_nm_per_μm": 0, "efficiency_of_an_ideal_solar_cell_0.5_μm_thick_by_direct_absorption_percent": 4.5}, "structure": {"cell": {"a": 10.253, "c": 5.893}, "sites": [["Ce", "6c", 0.1285, 0.3569, 0], ["Cu", "2a", 0, 0, 0.032], ["Ge", "2b", "1/3", "2/3", 0.4169], ["S", "2b", "1/3", "2/3", 0.7883], ["S", "6c", 0.0896, 0.249, 0.5203], ["S", "6c", 0.1057, 0.5836, 0.2678]], "relaxed_in": "r²SCAN", "starting_structure": "a calculated one from the Materials Project"}, "ground_state": {"method": "r²SCAN", "program": "dft", "energy_above_hull_meV_per_atom": 0, "magnetic_order": "ferromagnetic", "kind_of_order_is_decided_in_this_method": false}, "notes_on_the_results": {"notes": ["Every transition is moved up by 2.03 eV, which makes the least direct gap 2.86 eV, as in HSE06. The band gap in HSE06 is 2.64 eV, and without phonons nothing is absorbed between the two.", "The transition across r²SCAN's least direct gap, at a point near k = (0, 0, 0.32), is forbidden or nearly so: its Kane energy 2|p|²/m is under 0.01 eV. The first transition at that point whose mean Kane energy is 1 eV or more lies 2.19 eV higher.", "The polarisations' onsets lie close together: their spread, from where one reaches 1 per μm to where all do, is 0.02 eV.", "Up to 10 eV, the mean ε₂, smoothed, has peaks of 0.59 at 3.0 eV, 1.7 at 4.3 eV, 5.3 at 5.0 eV and 9.5 at 8.7 eV.", "Sunlight (AM1.5G) offers 4.6 mA/cm² above the band gap of 2.64 eV, of which a film 500 nm thick on a mirror, with no reflection at its front, absorbs 2.1 by direct transitions. With only the radiative loss of a perfect absorber with that gap, a film's efficiency would be 4.5%. That is as uncertain as the absorption near the edge.", "The shift exceeds the gap that it corrects, so the strength of the absorption near the edge is uncertain. Where that absorption is strong, the index is uncertain too, even at long wavelengths. In a magnet one shift for all transitions is crude, and those within an ion's own shell, which colour many such crystals, are missing. r²SCAN misplaces the f levels of Ce, so the transitions from or to them are unreliable.", "The remaining notes are on the crystal's structure and ground state.", "The magnetic order is undecided, since the runs disagree on how the lowest states rank.", "Beside the open 4f shell of trivalent Ce, the gap in r²SCAN usually opens at the 4f levels, and one of this size was typically a third of HSE06's in our tests."]}, "run_times": {"this_property": ["HSE06 single point with band energies (24 atoms, 16 k-points, bands at 3 k-points, spin-polarised): 63 min on 16 vCPUs (AMD EPYC).", "r²SCAN single point with independent-particle optics, with its SCF unconverged, 2 runs (24 atoms, 128 k-points, 172 empty bands, spin-polarised): 9.7 to 19 min each on 16 vCPUs (AMD EPYC).", "r²SCAN single point with independent-particle optics (24 atoms, 128 k-points, 172 empty bands, spin-polarised): 22 min on 32 vCPUs (AMD EPYC).", "r²SCAN single point with independent-particle optics (24 atoms, 128 k-points, 1 k-point for the optics, 107 empty bands, spin-polarised): 21 min on 16 vCPUs (AMD EPYC).", "Together these used 42 vCPU-hours."]}}